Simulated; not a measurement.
{"formula": "Mg6Rh2Pd", "space_group": "P-3m1", "property": "optical response and colour of a metal", "method": {"name": "r²SCAN", "program": "dft", "known_error": "In our tests on 21 metals, its reflectance near 633 nm missed the measured one by 4 percentage points in the median, but by 19 to 28 in copper, TiN and AuAl₂, and in an earlier test by 38 in VN."}, "notes": ["The spectrum is that of independent particles, without local fields or spin–orbit coupling. The free electrons' damping isn't calculated, but taken as 0.1 eV. The transitions between bands are smeared by 0.1 eV, and their lifetimes, which would smooth peaks and dips, are left out.", "A reflectance is a flat surface's at normal incidence, and the colour is that of its mirror reflection in daylight. They and ε are means over polarisations. The film is free-standing and has that mean ε, and the sunlight is AM1.5G. The sphere is far smaller than the wavelength, and a value for a range is a mean over photon energy. The dip is the lowest clear local minimum from 390 to 750 nm, and its place is only rough.", "The lowest plasmon is taken as the first energy at which ε₁ rises through zero with an ε₂ under 2, or under 5 if that zero is sharp. The strongest peak of energy loss can lie far higher. Over 8 eV ε₁ often grazes zero, so the plasmon can be many eV wide, and another zero could have counted. Its energy hasn't been tested against measurement."], "structure": {"cell": {"a": 4.525, "c": 8.486}, "sites": [["Mg", "2c", 0, 0, 0.2999], ["Mg", "2d", "1/3", "2/3", 0.0935], ["Mg", "2d", "1/3", "2/3", 0.4366], ["Rh", "2d", "1/3", "2/3", 0.7613], ["Pd", "1a", 0, 0, 0]], "relaxed_in": "r²SCAN", "starting_structure": "a calculated one from the Alexandria database"}, "values": {"unscreened_plasma_energy_of_free_electrons_eV": 4.95, "least_unscreened_plasma_energy_over_polarisations_eV": 4.33, "polarisation_of_plasmon_and_onset": "across c", "lowest_plasmon_eV": 13.38, "interband_onset_eV": null, "reflectance_percent": {"450 nm": 50, "550 nm": 49, "633 nm": 60, "650 nm": 62}, "permittivity_at_633_nm": {"ε1": -7.0, "ε2": 12}, "dip_in_reflectance": {"wavelength_nm": 520, "reflectance_percent": 48}, "interband_ε2": {"0.5 eV": 72, "0.75 eV": 52, "1 eV": 30, "1.25 eV": 20, "1.5 eV": 18, "2 eV": 11, "3 eV": 11, "5 eV": 4.3}, "plasmonic_quality_−ε1/ε2_at_633_nm": 0.6, "colour_CIELAB": {"L*": 77, "a*": 6, "b*": 2, "C*": 6}, "sunlight_absorbed_by_an_opaque_piece_percent": 36, "daylight_through_a_10_nm_film_percent": 36, "width_of_hyperbolic_range_eV": 0.0, "absorption_of_a_small_sphere_in_water_um2_per_um3": {"400 to 700 nm": 22, "700 to 1350 nm": 5.6}, "mean_interband_ε2_from_800_to_2500_nm": 36}, "ground_state": {"method": "r²SCAN", "program": "dft", "energy_above_hull_meV_per_atom": 26, "magnetic_order": "none"}, "notes_on_the_results": {"notes": ["The free electrons' plasma energy is 4.95 eV (5.2 across c and 4.3 along c). The plasmon is given for light polarised across c, where the crystal conducts best. With the transitions between bands, the lowest plasmon lies at 13.38 eV, where that polarisation's ε₁ rises through zero and ε₂, with the free electrons' part, is 0.93.", "For light polarised across c, the ε₂ of the transitions between bands is already over 1 at 0.3 eV, the lowest energy that is looked at, so no onset is given. A clear window, in which it stays under 1 just above the plasmon, is looked for only where the plasmon lies under 5 eV.", "At 633 nm, depending on the polarisation, it reflects 59% across c and 62% along c, a contrast of 2 points by the unrounded values.", "The absorption of a small sphere of it in water has no strong, clear peak between 0.5 and 5 eV, but rises to 105 μm² per μm³ by 5 eV. The sphere's plasmon needs ε₁ near −3.5 and a small ε₂.", "From 2.71 eV to 3.00 eV, ε₁ is negative for one polarisation and positive for another. But to count as hyperbolic it has to be larger in size than ε₂ in both, and no such range is 0.05 eV wide. Within that stretch it comes nearest at 2.88 eV, where ε is −3.6 + 10i across c and 0.63 + 12i along c."]}, "run_times": {"this_property": ["r²SCAN single point with independent-particle optics (9 atoms, 450 k-points, 118 bands, k·p interpolation between the k-points): 73 s on 4 vCPUs (AMD EPYC)."]}}